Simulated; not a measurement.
{"formula": "Rb3LaCl6", "space_group": "R-3", "property": "electric field gradients and quadrupole couplings", "method": {"name": "r²SCAN+rVV10", "program": "dft", "known_error": "In our tests on 74 crystals, 83 quadrupole couplings of various elements lay typically 10% from the measured ones, and within 25% four times in five, though small ones can be far off."}, "notes": ["The gradients are for atoms at rest. Vzz is the tensor's principal value of largest size. A coupling is the size of eQVzz/h, for the isotope's tabulated quadrupole moment Q (Stone, IAEA, INDC(NDS)-0833, 2021). A site's number counts its element's sites in the structure's order.", "The remaining notes are on the crystal's structure and ground state.", "The gap of a halide in r²SCAN+rVV10 is typically 25 to 35% too narrow, by our tests."], "caution": "The crystal's structure or ground state is in some doubt; see the notes after the results.", "values": {"sites": {"Rb1": {"Vzz_1e21_V_per_m2": 3.05, "asymmetry": 0.0, "isotope": "87Rb", "quadrupole_coupling_size_MHz": 9.83, "highest_NQR_line_MHz": 4.92}, "Rb2": {"Vzz_1e21_V_per_m2": 3.05, "asymmetry": 0.0, "isotope": "87Rb", "quadrupole_coupling_size_MHz": 9.84, "highest_NQR_line_MHz": 4.92}, "La": {"Vzz_1e21_V_per_m2": -1.64, "asymmetry": 0.0, "isotope": "139La", "quadrupole_coupling_size_MHz": 8.19, "highest_NQR_line_MHz": 1.76}, "Cl": {"Vzz_1e21_V_per_m2": 1.64, "asymmetry": 0.39, "Vzz_axis": "towards a neighbouring La", "isotope": "35Cl", "quadrupole_coupling_size_MHz": 3.23, "highest_NQR_line_MHz": 1.66}}}, "structure": {"cell": {"a": 8.196, "c": 19}, "sites": [["Rb", "3a", 0, 0, 0], ["Rb", "6c", 0, 0, 0.2746], ["La", "3b", 0, 0, 0.5], ["Cl", "18f", 0.0362, 0.2896, 0.587]], "relaxed_in": "r²SCAN+rVV10", "starting_structure": "a calculated one from the Open Quantum Materials Database"}, "ground_state": {"method": "r²SCAN+rVV10", "program": "dft", "energy_above_hull_meV_per_atom": 68, "magnetic_order": "none"}, "notes_on_the_results": {"notes": ["By Löwdin's projections, Cl's p orbital along the axis of Vzz holds 1.83 electrons, and the two across it 1.90 each on average. These counts move charge from anions to cations, so they compare only between sites with like neighbours, and to about 0.03 electron. In our tests an imbalance of under 0.2 electron followed the gradient poorly.", "The remaining notes are on the crystal's structure and ground state.", "Another structure of this formula, one built by analogy with a form of Rb₃SmCl₆, in space group C2/c, lies 33 meV per atom below the crystal."]}, "run_times": {"this_property": ["r²SCAN+rVV10 single point with electric field gradients (10 atoms, 5×5×5 k-mesh): 36 s on 4 vCPUs (Intel Xeon).", "r²SCAN+rVV10 single point (10 atoms, 5×5×5 k-mesh): 40 s on 4 vCPUs (Intel Xeon).", "Together these used 5.1 vCPU-minutes."]}}